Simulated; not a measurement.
{"formula": "NaLiHgO2", "space_group": "P3m1", "property": "refractive index and optical absorption", "method": {"name": "r²SCAN by independent particles, moved to HSE06's gap, without excitons, local fields, phonons or spin–orbit coupling", "program": "dft", "known_error": "In our tests on 54 crystals with direct gaps over 1.2 eV, it missed the refractive index measured below the gap by 3% on average, while Abbe numbers were about a quarter too high, and absorption near the edge was often only half the measured."}, "notes": ["The onsets share the error of HSE06's gap. In our tests on 150 semiconductors to which it gave 1 to 4 eV, HSE06 missed the measured gap by 0.3 eV on average, and was up to about 1 eV too narrow in ionic ones."], "caution": "Some of these results are doubtful; see the notes after them.", "values": {"refractive_index_at_long_wavelengths": 2.23, "electronic_permittivity": 4.99, "refractive_index_at_589_nm": 2.4, "refractive_index_at_589_nm_by_polarisation": {"across c": 2.15, "along c": 2.85}, "birefringence_at_long_wavelengths": 0.229, "birefringence_at_589_nm": 0.698, "abbe_number": null, "onset_of_direct_absorption_at_1_per_μm_eV": 1.43, "onset_above_band_gap_eV": 0.01, "onset_of_direct_absorption_at_10_per_μm_eV": 2.11, "direct_absorption_at_589_nm_per_μm": 10, "efficiency_of_an_ideal_solar_cell_0.5_μm_thick_by_direct_absorption_percent": 32.5}, "structure": {"cell": {"a": 3.377, "c": 6.392}, "sites": [["Na", "1a", 0, 0, 0], ["Li", "1b", "1/3", "2/3", 0.2798], ["Hg", "1c", "2/3", "1/3", 0.6014], ["O", "1b", "1/3", "2/3", 0.8026], ["O", "1c", "2/3", "1/3", 0.2603]], "relaxed_in": "r²SCAN", "starting_structure": "a guess, made by putting other elements into a structure that a learned potential had relaxed, and scaling its cell"}, "ground_state": {"method": "r²SCAN", "program": "dft", "energy_above_hull_meV_per_atom": 165, "magnetic_order": "none"}, "notes_on_the_results": {"notes": ["Every transition is moved up by 0.88 eV, which makes the least direct gap 1.43 eV, as in HSE06. That is also its band gap.", "The transition across r²SCAN's least direct gap, at Γ, is allowed: its Kane energy 2|p|²/m is 1.69 eV, as a mean over polarisations (2.5 across c and 0.00 along c). That is summed over the 2 transitions within about 0.03 eV of the lowest.", "Some polarisation reaches 1 per μm at 1.43 eV, and at 1.75 eV all of them do, a spread of 0.33 eV. By axis, it is first reached at 1.43 eV across c and 1.75 eV along c.", "Up to 8 eV, the mean ε₂, smoothed by 0.1 eV, has a peak of 2.7 at 2.8 eV.", "Light of 589 nm lies above the direct gap, so the index there is the real part of a complex one, which we haven't tested and which can change fast with the wavelength. The mean index doesn't rise from 656 nm to 486, where it is 2.45 and 2.26, so it has no Abbe number.", "Sunlight (AM1.5G) offers 31.8 mA/cm² above the band gap of 1.43 eV, of which a film 500 nm thick on a mirror, with no reflection at its front, absorbs 31.3. With only the radiative loss of a perfect absorber with that gap, a film's efficiency would be 32.5%. That is as uncertain as the absorption near the edge.", "The shift exceeds the gap that it corrects, so the strength of the absorption near the edge is uncertain. If p, d or f levels of Hg form a band edge, spin–orbit coupling mixes them, which can shrink the spread between polarisations.", "The remaining notes are on the crystal's structure and ground state.", "Another structure of this formula, one from our own calculations in space group P4/nmm, lies 163 meV per atom below the crystal.", "At its size, the gap in r²SCAN is typically 20 to 40% too narrow, by our tests, and can be under half the real one."]}, "run_times": {"this_property": ["HSE06 single point (5 atoms, 288 k-points): 10 s on 16 vCPUs (Intel Xeon).", "r²SCAN single point with independent-particle optics (5 atoms, 576 k-points, 37 bands, k·p interpolation between the k-points): 31 s on 4 vCPUs (Intel Xeon).", "r²SCAN single point with independent-particle optics (5 atoms, 576 k-points, 1 k-point for the optics, 8 empty bands): 14 s on 4 vCPUs (Intel Xeon).", "Together these used 5.7 vCPU-minutes."]}}